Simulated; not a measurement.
{"formula": "Cu3ZnCo4O12", "space_group": "Im-3", "property": "relaxed structure and formation energy", "method": {"name": "r²SCAN+U (U = 3 eV on Cu and 2.3 eV on Co)", "program": "dft", "known_error": "On oxides, oxysalts and halides of mono- and divalent Cu in our tests, each left out of the fit of its elements' energies, it missed measured formation enthalpies by 0.02 eV per atom on average. Its competing phases and elements may have used any of our builds. Put on one zero, their energies agreed within 0.13 meV per atom in nine of ten, but about one magnetic run in fifty ended in another state."}, "notes": ["A learned potential took the relaxation's first steps, and DFT finished it. No distortion of lower symmetry was looked for, except any that an order of spins or orbitals brings, so the crystal may be unstable against one.", "The hull is built from a list of measured and predicted phases of these elements, in the same method. Most of those were relaxed by a learned potential and then loosely by DFT, which in a few left the potential's cell as it was.", "The energies of the metals with a U, and of O₂, F₂ and Cl₂, each have a shift that is fitted to measured formation enthalpies.", "The states at the Fermi level are averaged over about 0.1 eV.", "The formation energy is relative to Cu's fitted energy, hcp Zn, Co's fitted energy and O₂'s fitted energy.", "Our list of phases has no other structure of this formula, so none was compared.", "The relaxed crystal is itself among the listed phases, one from the Materials Project.", "r²SCAN+U can choose the wrong magnetic order, or give one to a crystal that really has none."], "caution": "Some of these results are doubtful; see the notes after them.", "structure": {"cell": {"a": 7.044}, "sites": [["Cu", "6b", 0, 0.5, 0.5], ["Zn", "2a", 0, 0, 0], ["Co", "8c", 0.25, 0.25, 0.25], ["O", "24g", 0, 0.1734, 0.3052]], "relaxed_in": "r²SCAN+U (U = 3 eV on Cu and 2.3 eV on Co)", "before_relaxation": {"source": "a calculated one from the Alexandria database", "space_group": "Im-3", "cell": {"a": 7.206}, "sites": [["Cu", "6b", 0, 0.5, 0.5], ["Zn", "2a", 0, 0, 0], ["Co", "8c", 0.25, 0.25, 0.25], ["O", "24g", 0, 0.1731, 0.3069]]}}, "values": {"formation_energy_eV_per_atom": -0.885, "energy_above_hull_meV_per_atom": 168, "band_gap_eV": 0.0, "states_at_fermi_level_per_eV_per_atom": 0.33, "unenhanced_sommerfeld_coefficient_mJ_per_K2_per_mol_of_atoms": 0.77, "density_g_per_cm3": 6.5, "volume_Å3_per_atom": 8.74, "magnetic_order": "ferrimagnetic", "kind_of_order_is_decided_in_this_method": false, "net_moment_μB_per_formula_unit": 0.39, "dimensions_of_bonding": 3, "is_polar": false, "nearest_neighbours_Å": {"Cu–O": 1.84, "Co–O": 1.88, "Zn–O": 2.47}, "neighbours": {"Cu": "4 O at 1.84 Å [CuO₄ square, angles 83 to 97°]", "Zn": "12 O at 2.47 Å [ZnO₁₂ icosahedron]", "Co": "6 O at 1.88 Å [CoO₆ octahedron]", "O": "1 Cu at 1.84 Å, 2 Co at 1.88 Å and 1 Zn at 2.47 Å"}, "shortest_distances_of_other_pairs_Å": {"Cu–Co": 3.05, "Zn–Co": 3.05, "Cu–Cu": 3.52, "Cu–Zn": 3.52, "Co–Co": 3.52}, "lowest_mixture_of_other_formulas": [{"formula": "ZnCo2O4", "space_group": "Fd-3m", "share_of_atoms": 0.35, "formation_energy_eV_per_atom": -1.439, "structure_is_from": "the Materials Project"}, {"formula": "CuO", "space_group": "C2/c", "share_of_atoms": 0.3, "formation_energy_eV_per_atom": -0.813, "structure_is_from": "the Materials Project"}, {"formula": "Co3O4", "space_group": "Fd-3m", "share_of_atoms": 0.233, "formation_energy_eV_per_atom": -1.309, "structure_is_from": "the Materials Project"}, {"formula": "O2", "share_of_atoms": 0.117}], "energy_above_that_mixture_meV_per_atom": 168}, "notes_on_the_results": {"notes": ["Through its 4 O, Cu shares edges with 2 Zn, and corners with 8 Co. Through its 12 O, Zn shares faces with 8 Co, and edges with 6 Cu. Through its 6 O, Co shares faces with 2 Zn, and corners with 6 Cu and 6 Co (Co–O–Co 139°).", "The magnetic order is undecided, since the lowest states are too close to rank with confidence.", "Occupations of the d shells' natural orbitals, out of 1 for each spin, with U = 2.3 eV on Co and 3 eV on Cu: Cu, majority 0.99 × 3, 0.98, 0.65 and minority 0.99 × 3, 0.98, 0.63; Co, majority 0.99, 0.98, 0.96, 0.35, 0.34 and minority 0.98, 0.96 × 2, 0.35, 0.34.", "Its Fermi level lies about 0.3 eV below a gap of about 0.4 eV, with 1 hole between them for every 20 atoms.", "The crystal comes out as a metal with its U, which suits insulators: a U favours moments, and an order of charges or orbitals that would open a gap can be missed."]}, "run_times": {"relaxation_and_ground_state": ["The learned potential PET-OMat, first guess at the structure, which DFT may not use (20 atoms): 8 s on 4 vCPUs (Intel Xeon).", "r²SCAN+U single point, 21 runs (20 atoms): from 11 s (108 k-points, light settings) to 37 s (4×4×4 k-mesh, spin-polarised) on 4 vCPUs (Intel Xeon), summing to 9.1 min.", "r²SCAN+U single point, 7 runs (spin-polarised, light settings): from 14 s (20 atoms, 108 k-points) to 51 s (40 atoms, 48 k-points) on 16 vCPUs (Intel Xeon), summing to 3.0 min.", "r²SCAN+U search for the lowest filling of the orbitals, 2 runs (20 atoms, spin-polarised, light settings): 4.7 min (16 k-points) and 14 min (3×3×3 k-mesh) on 4 vCPUs (Intel Xeon).", "r²SCAN+U relaxation, 6 runs (20 atoms): from 20 s (500 k-points, 5 steps) to 61 s (500 k-points, spin-polarised, 3 steps) on 16 vCPUs (Intel Xeon), summing to 4.4 min.", "r²SCAN+U single point with band energies (20 atoms, 500 k-points, bands at 244 k-points, spin-polarised): 48 s on 16 vCPUs (Intel Xeon).", "Together these used 4.0 vCPU-hours."]}}